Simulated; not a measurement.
{"material": "amorphous SiO₂/largely crystalline HfO₂ with an oxide layer of 50% Pm and 50% Sm, at 10.9×10¹⁴ cations/cm²", "family": "thinner and thicker dipole layers between amorphous silica and largely crystalline hafnia", "design": {"dopant": "Pm", "codopant": "Sm", "share": 50, "cations": 12}, "added_cations_1e14_per_cm2": {"Pm": 5.44, "Sm": 5.44}, "method": "Learned potentials made this structure. NEP89 quenched the two films, and PET-MAD relaxed them, and then, with every mass set to 25 u, melted the middle of the stack at 5000 K, held it at 3200 K for 4.5 ps, cooled it to 1400 K in 9 ps and then to 100 K, and relaxed it. r²SCAN in our DFT code at 500 eV (PAW, Γ point, dipole correction) then relaxed it for up to 12 steps, towards 0.12 eV/Å. Atoms tagged 0 stayed where the potentials put them, and those tagged 2 moved as one body. The undoped stacks' and crystalline oxides' values were calculated beforehand in our DFT code, with the same PAW files. A threshold shift is the vacuum step of a blank, which is the same stack with a layer of HfO₂, less this stack's. The learned potential is poor for open 4f shells, so it melted La in place of Pm, and only the DFT relaxation tells the two apart. There Pm is trivalent, with its 4f electrons held in the core, so their levels are left out of the gap. The learned potential is poor for open 4f shells, so it melted Y in place of Sm, and only the DFT relaxation tells the two apart. There Sm is trivalent, with its 4f electrons held in the core, so their levels are left out of the gap. The blank's layer has as many cations as this one. What HSE06 adds to the blank is taken from a blank with eight. No cell was tested for whether bonds still join the silica to the hafnia.", "check_against_measurements": "At this dose the method failed its check. With La, Al and Y, mean shifts from the blank were 0.37 V off, where predicting no shift gives 0.29, though the three came out in the measured order. From the stack with no layer, which wasn't the check's zero, they were 0.20 V off. The measured values were interpolated or scaled from other doses, and the other elements and quantities are unchecked at this one. No measured shift was compared for Pm. No measured shift was compared for Sm.", "limits": "There is no silicon channel, gate metal or fixed charge, and the layer was put at the interface by hand. The potentials have no explicit long-range electrostatics. PET-MAD's energies favour large dipoles more than r²SCAN's do, so it probably exaggerates differences between layers. The slab's free faces can set its gap. The melt's height is fixed by an assumed volume for each oxide, which the added thickness mostly repeats.", "note": "This is one small glass. Its step scatters from glass to glass by 0.6 to 1.2 V, depending on the layer, so only the mean of many is a prediction. A state's shares are as our DFT code divides it among the atoms, and another division would give other shares.", "caution": "Some of these results are doubtful; see the notes after them.", "zero_of_the_shifts": "The blank only adds HfO₂ to HfO₂, which should shift nothing, yet its vacuum step lies 0.41 ± 0.05 V from that of the stack with no layer, for an unknown cause. So the zero of these shifts is unsure by about that much, and those from the blank were mostly more negative than the measured ones.", "threshold_shift_of_all_cells_V": {"mean": -0.766, "standard_error": 0.071, "cells": 128, "mean_from_the_stack_with_no_layer": -0.356}, "r2SCAN": {"vacuum_step_hafnia_less_silica_eV": -1.41, "slab_gap_eV": 3.817, "highest_filled_state_shares": {"Si": 0.01, "O": 0.94, "Hf": 0.0, "Sm": 0.04, "Pm": 0.0}, "lowest_empty_state_shares": {"Si": 0.0, "O": 0.4, "Hf": 0.59, "Sm": 0.0, "Pm": 0.0}, "threshold_shift_V": -0.105, "largest_force_left_eV_per_angstrom": 0.395, "dopants": {"Pm": {"effective_coordination_number": 5.87, "oxygen_bond_angstrom": 2.424, "share_of_its_oxygens_on_Si": 0.29, "share_of_its_oxygens_on_Hf": 0.61}, "Sm": {"effective_coordination_number": 5.26, "oxygen_bond_angstrom": 2.332, "share_of_its_oxygens_on_Si": 0.48, "share_of_its_oxygens_on_Hf": 0.37}}, "Si_O_Si_bridges": 42, "oxygens_on_one_Si": 12, "O_O_bonds": 0}, "structure_from_the_learned_potentials": {"cell_angstrom": [10.5, 10.5, 31.0], "elements": "Si Si O O O Si O Si Si O O Si O O Si O O O O O O Si O O Si Si Si Si O O O Si O O O O Si O Si O O O O O Si O O O Si O O Si O Si O O Si O O O Si O Si O O O O O Si O Si O Hf O Hf O O O O O O O O O Hf Hf Hf Hf O O O O O O O Hf Hf Hf O O O O O Hf Hf O O O O Hf O Hf O O O Hf O Hf Hf O Hf O O Hf O O O O Hf Hf Hf O Hf O O O O O Hf O Hf O O O Sm O O Pm O O Pm O Pm Pm O Sm Sm Pm O O O O O O Sm O O Sm Sm O Pm O O O", "tags": "110100111011100001001011010000100110001000000011011111000101111100111011111111111121212121222112112221222221222212122122121212212121112121111222111111111111111111111111111111", "positions_angstrom": [[8.53, 6.781, 12.538], [5.665, 7.493, 9.542], [6.332, 1.3, 5.262], [3.944, 4.13, 13.421], [5.314, 8.679, 8.469], [4.929, 1.329, 6.116], [3.765, 1.943, 11.959], [8.531, 4.599, 10.523], [0.238, 10.178, 14.313], [9.841, 3.925, 6.989], [7.757, 5.716, 11.488], [9.245, 0.536, 12.004], [1.134, 3.392, 11.441], [1.359, 10.039, 5.508], [8.41, 9.022, 7.456], [3.289, 8.158, 5.689], [5.456, 6.79, 6.485], [10.017, 5.196, 10.358], [3.045, 9.826, 7.702], [9.927, 9.384, 7.027], [4.428, 6.572, 10.103], [8.284, 3.799, 7.451], [1.959, 0.978, 10.526], [8.517, 1.493, 13.132], [10.483, 0.13, 6.154], [0.035, 5.436, 14.765], [7.74, 1.018, 6.036], [6.879, 6.454, 7.18], [4.402, 2.863, 6.196], [0.426, 1.409, 7.024], [9.955, 1.338, 10.808], [3.821, 6.833, 6.468], [3.861, 0.31, 5.425], [8.486, 3.382, 11.576], [6.134, 2.756, 12.361], [8.003, 7.577, 6.851], [0.567, 2.962, 7.415], [3.082, 6.84, 7.946], [0.823, 2.135, 10.437], [7.867, 2.301, 7.023], [8.279, 9.181, 9.048], [9.19, 0.723, 5.283], [6.716, 6.516, 8.799], [3.444, 5.372, 5.841], [4.472, 10.071, 8.475], [1.948, 3.514, 6.841], [9.264, 8.346, 17.439], [4.33, 0.122, 9.965], [2.856, 9.693, 6.071], [1.663, 5.647, 14.85], [7.662, 3.495, 14.349], [3.37, 5.766, 9.098], [6.46, 8.234, 10.77], [7.658, 2.89, 12.858], [8.104, 3.951, 9.042], [0.556, 2.949, 9.033], [3.469, 4.04, 6.791], [10.458, 3.811, 14.781], [7.447, 10.14, 6.818], [1.471, 6.009, 12.045], [4.662, 2.733, 13.025], [0.778, 1.216, 14.506], [1.011, 4.977, 10.959], [4.691, 2.028, 14.5], [3.98, 4.497, 8.296], [5.157, 0.792, 7.649], [2.039, 5.231, 9.73], [7.967, 10.212, 11.413], [3.381, 0.529, 11.238], [7.414, 4.981, 6.755], [8.036, 8.821, 10.596], [1.205, 8.991, 14.737], [5.102, 0.572, 15.872], [6.231, 9.983, 14.62], [7.615, 6.73, 21.569], [4.739, 1.988, 19.67], [3.78, 7.105, 19.969], [0.812, 9.375, 20.98], [6.802, 0.086, 20.64], [5.358, 4.867, 18.345], [7.65, 7.304, 19.653], [3.925, 4.202, 20.821], [2.278, 9.571, 25.73], [5.738, 7.661, 22.084], [2.276, 2.887, 24.204], [0.697, 0.819, 21.661], [5.776, 8.136, 24.21], [9.267, 2.489, 18.554], [4.026, 6.733, 23.724], [5.805, 2.582, 22.075], [9.278, 9.568, 25.734], [7.526, 9.255, 23.917], [2.276, 1.511, 25.676], [9.184, 8.037, 22.044], [10.185, 4.301, 19.178], [4.028, 0.222, 25.301], [4.233, 6.278, 21.69], [7.688, 1.543, 21.613], [2.277, 6.762, 25.679], [0.527, 9.255, 23.914], [0.529, 6.734, 23.723], [2.818, 0.46, 21.082], [0.526, 4.005, 23.911], [5.776, 2.888, 24.204], [7.528, 0.221, 25.302], [2.274, 4.32, 25.73], [7.525, 6.735, 23.723], [9.397, 5.567, 21.506], [4.025, 1.484, 23.72], [7.527, 5.471, 25.303], [0.529, 1.483, 23.718], [9.277, 2.887, 24.204], [10.295, 10.071, 12.731], [5.778, 4.316, 25.733], [7.593, 2.856, 19.985], [4.026, 5.471, 25.305], [7.528, 1.483, 23.719], [5.788, 3.832, 19.942], [0.527, 5.471, 25.302], [9.277, 6.758, 25.677], [0.507, 7.168, 21.438], [4.027, 4.005, 23.916], [8.229, 0.726, 18.503], [9.277, 8.137, 24.208], [1.606, 5.411, 21.188], [4.03, 9.258, 23.913], [9.277, 1.507, 25.672], [8.341, 3.555, 17.127], [2.278, 8.138, 24.207], [2.843, 9.091, 20.196], [0.528, 0.222, 25.3], [2.565, 3.332, 17.336], [3.865, 2.143, 21.531], [1.98, 2.722, 22.083], [5.776, 9.565, 25.738], [0.085, 1.802, 17.216], [9.277, 4.318, 25.731], [3.146, 6.843, 17.384], [6.089, 0.507, 18.818], [3.218, 0.579, 16.418], [0.153, 4.036, 21.115], [5.778, 1.505, 25.671], [7.527, 4.005, 23.914], [5.774, 6.756, 25.679], [5.534, 8.847, 12.954], [1.812, 9.586, 18.563], [6.165, 9.631, 17.218], [1.225, 8.059, 16.758], [7.085, 6.523, 16.743], [9.329, 10.198, 15.18], [9.178, 9.316, 19.591], [9.653, 6.055, 13.492], [2.211, 2.95, 15.094], [2.537, 5.17, 18.718], [4.635, 7.375, 14.015], [7.8, 8.634, 15.692], [3.099, 6.157, 13.366], [6.376, 4.284, 16.215], [4.568, 9.647, 19.283], [3.641, 9.845, 12.274], [2.483, 7.819, 22.022], [9.277, 0.326, 21.535], [7.577, 7.646, 13.521], [9.374, 2.805, 22.133], [9.294, 2.064, 15.354], [5.916, 1.852, 17.144], [0.468, 1.945, 19.987], [2.046, 1.276, 18.098], [8.994, 6.204, 18.057], [10.08, 6.136, 16.159], [5.33, 7.518, 18.133], [6.136, 5.326, 21.252], [9.057, 7.828, 11.339], [0.283, 7.152, 19.449]]}, "structure_after_r2SCAN": {"cell_angstrom": [10.5, 10.5, 31.0], "elements": "Si Si O O O Si O Si Si O O Si O O Si O O O O O O Si O O Si Si Si Si O O O Si O O O O Si O Si O O O O O Si O O O Si O O Si O Si O O Si O O O Si O Si O O O O O Si O Si O Hf O Hf O O O O O O O O O Hf Hf Hf Hf O O O O O O O Hf Hf Hf O O O O O Hf Hf O O O O Hf O Hf O O O Hf O Hf Hf O Hf O O Hf O O O O Hf Hf Hf O Hf O O O O O Hf O Hf O O O Sm O O Pm O O Pm O Pm Pm O Sm Sm Pm O O O O O O Sm O O Sm Sm O Pm O O O", "tags": "110100111011100001001011010000100110001000000011011111000101111100111011111111111121212121222112112221222221222212122122121212212121112121111222111111111111111111111111111111", "positions_angstrom": [[8.312, 6.704, 12.438], [5.638, 7.465, 9.517], [6.332, 1.3, 5.262], [3.742, 4.424, 13.458], [5.314, 8.679, 8.469], [4.929, 1.329, 6.116], [3.599, 2.142, 11.896], [8.494, 4.608, 10.504], [0.072, 9.906, 14.176], [9.841, 3.925, 6.989], [7.586, 5.718, 11.315], [9.076, 0.551, 11.916], [1.047, 3.44, 11.488], [1.359, 10.039, 5.508], [8.41, 9.022, 7.456], [3.289, 8.158, 5.689], [5.456, 6.79, 6.485], [9.984, 5.225, 10.419], [3.045, 9.826, 7.702], [9.927, 9.384, 7.027], [4.408, 6.572, 10.084], [8.284, 3.799, 7.451], [1.862, 1.03, 10.493], [8.211, 1.465, 12.968], [10.483, 0.13, 6.154], [-0.437, 5.134, 14.689], [7.74, 1.018, 6.036], [6.879, 6.454, 7.18], [4.402, 2.863, 6.196], [0.426, 1.409, 7.024], [9.861, 1.403, 10.81], [3.821, 6.833, 6.468], [3.861, 0.31, 5.425], [8.392, 3.435, 11.6], [5.902, 3.018, 12.219], [8.003, 7.577, 6.851], [0.567, 2.962, 7.415], [3.082, 6.84, 7.946], [0.738, 2.196, 10.458], [7.867, 2.301, 7.023], [8.279, 9.181, 9.048], [9.19, 0.723, 5.283], [6.716, 6.516, 8.799], [3.444, 5.372, 5.841], [4.472, 10.071, 8.475], [1.948, 3.514, 6.841], [8.496, 8.065, 17.388], [4.26, 0.13, 9.983], [2.856, 9.693, 6.071], [1.176, 5.266, 14.752], [7.32, 3.41, 14.289], [3.343, 5.757, 9.109], [6.407, 8.218, 10.734], [7.415, 2.931, 12.765], [8.104, 3.951, 9.042], [0.556, 2.949, 9.033], [3.469, 4.04, 6.791], [9.979, 3.512, 14.661], [7.447, 10.14, 6.818], [1.462, 6.103, 12.102], [4.435, 3.052, 12.95], [0.44, 0.972, 14.485], [0.992, 5.05, 11.035], [4.494, 2.251, 14.405], [3.98, 4.497, 8.296], [5.157, 0.792, 7.649], [2.02, 5.243, 9.782], [7.83, 10.215, 11.297], [3.284, 0.683, 11.213], [7.414, 4.981, 6.755], [7.972, 8.792, 10.57], [1.093, 8.678, 14.48], [4.641, 0.531, 15.543], [6.162, 10.239, 14.408], [6.694, 6.384, 21.215], [3.807, 1.652, 19.26], [2.951, 6.783, 19.533], [-0.135, 9.054, 20.519], [6.004, -0.233, 20.313], [4.575, 4.686, 17.924], [6.756, 7.097, 19.375], [3.01, 3.871, 20.356], [1.377, 9.273, 25.363], [4.83, 7.32, 21.731], [1.375, 2.589, 23.838], [-0.163, 0.441, 21.341], [4.874, 7.838, 23.843], [8.531, 2.204, 18.386], [3.125, 6.434, 23.357], [4.898, 2.259, 21.709], [8.376, 9.269, 25.368], [6.625, 8.956, 23.55], [1.374, 1.212, 25.31], [8.291, 7.727, 21.68], [9.67, 4.0, 18.903], [3.127, -0.077, 24.935], [3.291, 5.951, 21.281], [6.81, 1.317, 21.273], [1.376, 6.463, 25.313], [-0.375, 8.956, 23.547], [-0.372, 6.435, 23.356], [1.952, 0.138, 20.718], [-0.375, 3.706, 23.545], [4.875, 2.589, 23.838], [6.626, -0.078, 24.936], [1.373, 4.021, 25.364], [6.624, 6.436, 23.357], [8.59, 5.318, 20.982], [3.124, 1.185, 23.354], [6.626, 5.172, 24.936], [-0.372, 1.184, 23.352], [8.376, 2.588, 23.837], [10.06, 9.997, 12.623], [4.877, 4.017, 25.367], [6.661, 2.574, 19.636], [3.125, 5.173, 24.938], [6.627, 1.184, 23.353], [4.856, 3.548, 19.463], [-0.374, 5.172, 24.935], [8.376, 6.459, 25.31], [-0.334, 6.893, 21.043], [3.126, 3.707, 23.549], [7.472, 0.439, 18.262], [8.376, 7.838, 23.842], [0.861, 5.165, 20.988], [3.129, 8.959, 23.546], [8.376, 1.208, 25.306], [7.697, 3.447, 17.05], [1.377, 7.839, 23.84], [2.003, 8.783, 19.781], [-0.374, -0.077, 24.934], [1.826, 3.264, 17.004], [2.981, 1.848, 21.16], [1.125, 2.43, 21.755], [4.875, 9.267, 25.372], [-0.61, 1.501, 17.165], [8.376, 4.019, 25.365], [2.276, 6.774, 16.879], [5.27, 0.227, 18.513], [2.74, 0.672, 16.018], [-0.572, 3.734, 20.866], [4.877, 1.207, 25.305], [6.626, 3.707, 23.548], [4.873, 6.458, 25.312], [5.355, 8.949, 12.824], [1.085, 9.417, 18.16], [5.375, 9.442, 16.888], [0.188, 8.044, 16.621], [6.357, 6.263, 16.479], [9.268, 9.618, 15.157], [8.1, 9.064, 19.473], [9.349, 5.861, 13.378], [1.788, 2.892, 14.807], [1.549, 5.099, 18.31], [4.527, 7.758, 14.401], [7.137, 8.345, 15.572], [2.562, 6.74, 13.89], [5.791, 4.005, 15.957], [3.757, 9.325, 18.93], [3.446, 10.062, 12.337], [1.618, 7.587, 21.639], [8.399, 0.076, 21.309], [7.295, 7.524, 13.373], [8.42, 2.629, 21.778], [8.803, 1.709, 15.245], [5.32, 1.698, 16.961], [-0.432, 1.686, 19.842], [1.556, 1.161, 17.813], [8.223, 5.804, 17.907], [9.55, 5.898, 16.036], [4.376, 7.272, 17.582], [5.225, 4.998, 20.828], [8.956, 7.797, 11.352], [-0.18, 6.797, 19.029]]}, "notes_on_the_results": {"known_limit": "Where our DFT code holds a lanthanide's 4f shell in the core, it uses pslibrary's PAW files with an added f projector. That projector was set by agreement with VASP, so a repeat in VASP isn't wholly independent. "}, "run_times": ["melt and quench of 2 cells with the learned potential PET-MAD, 64 runs (174 atoms): 3,325 to 5,804 s each on 4 vCPUs (AMD EPYC, Intel Xeon).", "r²SCAN relaxation in our DFT code, 128 runs (174 atoms): 193 to 1,130 s each on 16 vCPUs (AMD EPYC, Intel Xeon).", "HSE06 single point in our DFT code, 4 runs (174 atoms): 570 to 1,102 s each on 16 vCPUs (AMD EPYC, Intel Xeon)."]}